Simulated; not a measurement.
{"formula": "CuGa3As2Se2", "space_group": "P-4m2", "property": "point defect", "of": {"defect": "As vacancy"}, "method": {"name": "DD-RSH-CAM supercell at one k-point, with the atoms held where r²SCAN left them after a search in PBEsol, and corrected for its size", "program": "VASP 6.6.1, with our DFT code for the band gap and the permittivities, our DFT code for the step to the valence-band top, and pydefect 0.10.1 for the correction", "known_error": "Seven anion vacancies' levels were 0.2 eV from measured ones on average. Any check of this hybrid's levels against measurement, here or in the notes, used r²SCAN's step from the supercell's highest filled level to the valence-band top. None was repeated with the hybrid's own step, which is used here. That step is calculated in our DFT code, and is taken to be the same in VASP."}, "notes": ["Those differ slightly, which adds to the error of any difference between the runs, and can by itself fail a check.", "Charges from +3 to −3 were calculated, in a supercell of 64 atoms whose images lie 11.2 Å apart. There, at one mean-value k-point, away from Γ, VASP relaxed 19 defect structures with PBEsol, and then, with r²SCAN, the best at each charge that the defect held. A relaxation stops, often at its first step in the second functional, once it is predicted to gain under 4 meV more in the first or 8 meV in the second, and that gain is counted. One that runs out of steps may have up to 50 meV left. The size correction (after Kumagai and Oba) uses a static permittivity of 11.5 to 12.3 by axis, from our DFT code's perturbation theory with r²SCAN. That functional gives this crystal a direct gap of only 0.30 eV, so the permittivity is a rough one, from a coarse k-mesh that avoids the points of high symmetry.", "The remaining notes are on the crystal's structure and ground state.", "r²SCAN puts Cu's and Ag's filled d levels too high, so such a compound's gap is typically 0.6 to 1.1 eV too narrow, and can close."], "values": {"host_band_gap_eV": 1.29, "stable_charges": [1, -1], "further_charges_may_be_stable": true, "transition_levels": [{"charges": "+1/-1", "above_valence_band_eV": 0.66, "below_conduction_band_eV": 0.62}]}, "structure": {"cell": {"a": 3.976, "c": 11.282}, "sites": [["Cu", "1a", 0, 0, 0], ["Ga", "1d", 0, 0, 0.5], ["Ga", "2f", 0.5, 0.5, 0.2484], ["As", "2g", 0, 0.5, 0.3737], ["Se", "2g", 0, 0.5, 0.8801]], "relaxed_in": "r²SCAN", "starting_structure": "a calculated one, made by putting other elements into a structure from the Materials Project or the Crystallography Open Database and relaxing it with the learned potential PET-OMat"}, "ground_state": {"method": "r²SCAN", "program": "our DFT code", "energy_above_hull_meV_per_atom": 9, "magnetic_order": "none"}, "notes_on_the_results": {"notes": ["VASP then ran DD-RSH-CAM on four of the defect's structures and on the perfect cell, with the atoms held. Those are the states that were stable in r²SCAN or might become so, and the hybrid hasn't tested any other charge. The valence-band top is the perfect cell's highest level, moved by DD-RSH-CAM's own step from its k-point to the true top, and the gap of 1.3 eV is DD-RSH-CAM's by our DFT code. The step from the perfect cell's highest filled level to the valence-band top is 0.17 eV, by two DD-RSH-CAM runs in our DFT code on r²SCAN's structures: the perfect supercell at its one k-point, and the crystal's own cell on a k-mesh. Having only one k-point shifts that level, usually downwards through the exact exchange, and counting the step from it cancels that error. DD-RSH-CAM's share of exact exchange falls from 100% at short range to 9% at long range, which is the inverse of the crystal's electronic permittivity, and is half way between at 0.4 Å. In our tests DD-RSH-CAM gives Cu₂O its measured gap, but makes those of CuCl, CuBr and CuI 0.5 to 0.8 eV too wide.", "As the Fermi level rises through the gap, the defect's charge goes from +1 to −1. (+1/−1) lies 0.66 eV above the valence-band top and 0.62 eV below the conduction-band bottom. It takes more than one electron at once (negative U), and there the charge 0 lies 0.61 eV higher by a hydrogen-like estimate.", "Counting from the valence-band top, the study from r²SCAN's energies, in HSE06's gap of 1.0 eV, has (+1/−1) at 0.40 eV. That puts (+1/−1) 0.57 eV below HSE06's conduction-band bottom.", "At a charge of +1, its 4 nearest Ga (at first 2.44 Å away) move by up to 0.6 Å outwards and 0.4 Å inwards. At a charge of −1, its 4 nearest Ga (at first 2.44 Å away) move about 0.4 Å inwards.", "The study in r²SCAN has these doubts, which the hybrid hasn't tested. With the Fermi level at the valence-band top, Se on As's site and a distant vacancy of Se together may cost less, so there this vacancy may turn into such a pair."]}, "run_times": {"this_property": ["Our DFT code, r²SCAN DFPT permittivity and Born charges with their ground state (8 atoms, 200 k-points, 1,600-point k-mesh for the density and further k-points of its own for the field's response): 45 s on 16 vCPUs (AMD EPYC).", "Our DFT code, RPA@r²SCAN dielectric matrix at one q-point with its ground state (8 atoms, 4 k-points, 744 empty bands, 150 eV screening cutoff): 13 s on 16 vCPUs (AMD EPYC).", "Our DFT code, DD-RSH-CAM single point (8 atoms, 147 k-points): 80 s on 16 vCPUs (AMD EPYC).", "Our DFT code, DD-RSH-CAM's screened stand-in single point with band energies (8 atoms, 147 k-points, bands at 2 k-points): 1.8 min on 16 vCPUs (AMD EPYC).", "Our DFT code, r²SCAN single point (8 atoms, 50 k-points): 9 s on 4 vCPUs (AMD EPYC).", "Our DFT code, HSE06 single point with band energies, 2 runs (8 atoms, 147 k-points): 71 s (bands at 2 k-points) and 2.4 min (bands at 5 k-points) on 16 vCPUs (AMD EPYC).", "Our DFT code, HSE06 single point (8 atoms, 147 k-points): 47 s on 16 vCPUs (AMD EPYC).", "Our DFT code, r²SCAN single point with band energies (8 atoms, 150 k-points, bands at 4 k-points): 14 s on 4 vCPUs (AMD EPYC).", "Our DFT code, r²SCAN DFPT permittivity and Born charges with their ground state (8 atoms, 50 k-points): 4.5 min on 4 vCPUs (AMD EPYC).", "Our DFT code, r²SCAN DFPT Γ-point phonons with their ground state (8 atoms, 50 k-points): 24 min on 4 vCPUs (AMD EPYC).", "pydefect, finite-size charge corrections, 24 runs: 2 to 3 s each on 4 vCPUs (AMD EPYC), summing to 55 s.", "Our DFT code, DD-RSH-CAM single point of the perfect supercell for the step to the valence-band top (64 atoms, 1 k-point): 26 s on 16 vCPUs (Intel Xeon).", "Our DFT code, DD-RSH-CAM single point with band edges for the step to the valence-band top (8 atoms, 147 k-points): 16 s on 16 vCPUs (Intel Xeon).", "Its runs, timed or not, include those on the perfect crystal, and the semilocal search for the defect's structures."]}}